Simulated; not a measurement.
{"formula": "CuCrS2", "space_group": "R3m", "property": "surface energy and band edges", "of": {"face": "(1 1 -2 3)", "terminations": ["half a plane of S, with Cu at 0.34 Å beneath it as cut", "half a plane of S, with Cr at 0.40 Å beneath it as cut"]}, "method": {"name": "r²SCAN on a slab, with HSE06 for the band edges that are marked so", "program": "dft"}, "notes": ["The cut leaves half of one plane on each side, and a face that ends in a whole plane can have very different values.", "The cut breaks 11.6 Cr–S (2.38 to 2.50 Å) and 6.5 Cu–S (2.37 Å) bonds per nm², besides 2.6 Cu–Cr (2.69 Å) contacts, for the two new faces together.", "The slab's two sides differ, so its energy and stress are their means, and any pair of numbers is in the order of the terminations.", "The slab is bare and stoichiometric. A learned potential (PET-OMat) chose its cut and starting positions, from which r²SCAN relaxed it, with its middle held.", "The remaining notes are on the crystal's structure and ground state.", "r²SCAN can choose the wrong magnetic order, or give one to a crystal that really has none."], "caution": "Some of these results are doubtful; see the notes after them.", "structure": {"cell": {"a": 3.512, "c": 18.345}, "sites": [["Cu", "3a", 0, 0, 0], ["Cr", "3a", 0, 0, 0.1466], ["S", "3a", 0, 0, 0.4007], ["S", "3a", 0, 0, 0.8807]], "relaxed_in": "r²SCAN", "starting_structure": "a measured one from the Crystallography Open Database", "slab": {"atoms": 80, "thickness_A": 16.9, "surface_cell": {"a": 6.08, "b": 12.89, "gamma": 99.1}}}, "values": {"mean_surface_energy_J_per_m2": null, "ionisation_energy_eV": null, "electron_affinity_eV": null}, "ground_state": {"method": "r²SCAN", "program": "dft", "energy_above_hull_meV_per_atom": 10, "magnetic_order": "antiferromagnetic"}, "notes_on_the_results": {"notes": ["The slab, or the cell that it's set against, may not have kept the crystal's state of spins and orbitals, since the slab has under a quarter of that cell's gap. So its figures are unreliable, and none is given as a value.", "The remaining notes are on the crystal's structure and ground state.", "Learned potentials relaxed some other structures of this formula and put them higher, and DFT didn't calculate them, so one may still be lower.", "Without a U, the gap in r²SCAN of a compound with moments on an open d shell can be several times too narrow."], "on_the_method": {"known_error": "None applies, since it gives no value."}}, "run_times": {"this_property": ["The learned potential PET-OMat, first guess at the structure, which DFT may not use (8 atoms): 8 s on 4 vCPUs (AMD EPYC).", "The learned potential PET-OMat, screening and relaxations of candidate slabs, 5 runs (at most 96 atoms): from 38 s (1 face) to 4.8 min (12 faces) on 16 vCPUs, summing to 10 min.", "r²SCAN single point, 26 runs (spin-polarised): from 17 s (8 atoms, 272 k-points) to 9.2 min (80 atoms, 45 k-points, cell with vacuum) on 16 vCPUs (AMD EPYC), summing to 71 min.", "r²SCAN single point, 4 runs (8 atoms, spin-polarised): from 27 s (224 k-points) to 37 s (300 k-points) on 4 vCPUs (AMD EPYC), summing to 2.1 min.", "r²SCAN relaxation in a fixed cell, 8 runs (spin-polarised, cell with vacuum): from 49 s (48 atoms, 8 k-points, 6 steps) to 7.2 min (72 atoms, 22 k-points, 7 steps) on 16 vCPUs (AMD EPYC), summing to 25 min.", "r²SCAN single point with band energies (72 atoms, 15 k-points, bands at 17 k-points, spin-polarised, cell with vacuum): 3.5 min on 16 vCPUs (AMD EPYC).", "r²SCAN single point with band energies, 2 runs (8 atoms, bands at 1 k-point, spin-polarised): 7 s (64 k-points) and 8 s (128 k-points) on 4 vCPUs (AMD EPYC).", "HSE06 single point with band energies (8 atoms, 64 k-points, bands at 4 k-points, spin-polarised): 29 s on 16 vCPUs (AMD EPYC).", "HSE06 single point, 3 runs (spin-polarised, cell with vacuum): from 5.9 min (48 atoms, 6 k-points) to 18 min (48 atoms, 12 k-points) on 16 vCPUs (AMD EPYC), summing to 38 min.", "Together these used 40 vCPU-hours.", "These runs were for 7 cuts of its faces together."]}}